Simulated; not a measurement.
{"formula": "CaCoN3", "space_group": "Pmma", "property": "electric field gradients and quadrupole couplings", "method": {"name": "r²SCAN", "program": "dft", "known_error": "In our tests on 74 crystals, none a known magnet or with a U, 83 quadrupole couplings lay typically 10% from the measured ones, but small ones can be far off, and in four salts with nearly degenerate d orbitals Fe's Mössbauer splittings were mostly 1.6 to 3 times too large."}, "notes": ["The gradients are for atoms at rest. Vzz is the tensor's principal value of largest size. A coupling is the size of eQVzz/h, for the isotope's tabulated quadrupole moment Q (Stone, IAEA, INDC(NDS)-0833, 2021). A site's number counts its element's sites in the structure's order.", "The gradients are those of the magnetic state, whose order, uneven filling of the orbitals or slight distortion can give a site a gradient or an asymmetry that the structure's symmetry forbids. Where it makes a site's atoms differ, the largest is given. An NQR line leaves out the hyperfine field of that order, which would split it.", "The remaining notes are on the crystal's structure and ground state.", "r²SCAN can give a metal moments that are too large, or that the real one lacks, and can choose the wrong order."], "caution": "Some of these results are doubtful; see the notes after them.", "structure": {"cell": {"a": 5.763, "b": 3.399, "c": 7.088}, "sites": [["Ca", "2e", 0.25, 0, 0.1723], ["Co", "2f", 0.25, 0.5, 0.8469], ["N", "2b", 0, 0.5, 0], ["N", "2f", 0.25, 0.5, 0.4386], ["N", "2f", 0.25, 0.5, 0.6015]], "relaxed_in": "r²SCAN", "starting_structure": "a calculated one from the Alexandria database"}, "values": {"sites": {"Ca": {"Vzz_1e21_V_per_m2": -1.26, "asymmetry": 0.95, "isotope": "43Ca", "quadrupole_coupling_size_MHz": 1.25, "highest_NQR_line_MHz": 0.241}, "Co": {"Vzz_1e21_V_per_m2": -6.34, "asymmetry": 0.44, "Vzz_axis": "along c (towards a neighbouring N)", "isotope": "59Co", "quadrupole_coupling_size_MHz": 64.4, "highest_NQR_line_MHz": 13.5}, "N1": {"Vzz_1e21_V_per_m2": -1.79, "asymmetry": 0.39, "isotope": "14N", "quadrupole_coupling_size_MHz": 0.884, "highest_NQR_line_MHz": 0.749}, "N2": {"Vzz_1e21_V_per_m2": -2.43, "asymmetry": 0.96, "isotope": "14N", "quadrupole_coupling_size_MHz": 1.2, "highest_NQR_line_MHz": 1.19}, "N3": {"Vzz_1e21_V_per_m2": -5.22, "asymmetry": 0.55, "isotope": "14N", "quadrupole_coupling_size_MHz": 2.58, "highest_NQR_line_MHz": 2.29}}}, "ground_state": {"method": "r²SCAN", "program": "dft", "energy_above_hull_meV_per_atom": 49, "magnetic_order": "antiferromagnetic"}, "notes_on_the_results": {"notes": ["By Löwdin's projections, Co's d orbitals hold 7.51 electrons, and dxy + dx²−y² − (dxz + dyz)/2 − dz² is +0.13, with z along the axis of Vzz. These counts move charge from anions to cations, so they compare only between sites with like neighbours, and to about 0.03 electron. A positive imbalance makes Vzz more positive, but uneven p orbitals, which aren't counted, often outweigh it.", "At Ca, N1, N2 and N3, a coarser mesh of k-points may change the gradient by up to a quarter, or by 0.04 × 10²¹ V/m² where it is small.", "Where the asymmetry is near 1, Vzz's sign and axis say little.", "The remaining notes are on the crystal's structure and ground state.", "Another structure of this formula, one from OQMD in space group C2/m, lies 20 meV per atom below the crystal.", "Without a U, r²SCAN may turn an insulating nitride with moments into a metal: in our tests HSE06 opened a gap of over 0.3 eV in 12 of 40 such metals."]}, "run_times": {"this_property": ["r²SCAN single point with electric field gradients, 2 runs (20 atoms, spin-polarised): 39 s (336 k-points) and 59 s (720 k-points) on 16 vCPUs.", "r²SCAN single point (20 atoms, 336 k-points, spin-polarised): 41 s on 16 vCPUs (AMD EPYC).", "Together these used 37 vCPU-minutes."]}}